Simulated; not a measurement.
{"formula": "CdP2", "space_group": "P4_32_12", "property": "point defect", "of": {"defect": "Ge on P's site", "site": ["P", "8b", 0.1925, 0.7147, 0.4348]}, "method": {"name": "DD-RSH-CAM supercell at one k-point, with the atoms held where r²SCAN left them after a search in PBEsol, and corrected for its size", "program": "VASP 6.6.1, with our DFT code for the band gap and the permittivities, and pydefect 0.10.1 for the correction", "known_error": "Four deep acceptors' levels were 0.4 to 1.2 eV deeper than measured."}, "notes": ["Only the nearest neighbours are listed, so longer bonds may be left out.", "The remaining notes are on the crystal's structure and ground state.", "The gap in r²SCAN is typically 20 to 30% too narrow, by our tests."], "structure": {"cell": {"a": 5.317, "c": 19.838}, "sites": [["Cd", "8b", 0.1264, 0.3477, 0.2016], ["P", "8b", 0.0202, 0.0231, 0.626], ["P", "8b", 0.1925, 0.7147, 0.4348]], "relaxed_in": "r²SCAN", "starting_structure": "a calculated one from the Materials Project"}, "values": {"host_band_gap_eV": 2.2, "stable_charges": [1, 0, -1], "transition_levels": [{"charges": "+1/0", "above_valence_band_eV": 0.32, "below_conduction_band_eV": 1.88}, {"charges": "0/-1", "above_valence_band_eV": 0.85, "below_conduction_band_eV": 1.34}]}, "ground_state": {"method": "r²SCAN", "program": "our DFT code", "energy_above_hull_meV_per_atom": 0, "magnetic_order": "none"}, "notes_on_the_results": {"notes": ["Charges from +1 to −1 were calculated, in a supercell of 96 atoms whose images lie 10.6 Å apart. There, at one mean-value k-point, away from Γ, VASP relaxed eight defect structures with PBEsol, and then, with r²SCAN, the best at each charge that the defect held. A relaxation stops, often at its first step in the second functional, once it is predicted to gain under 4 meV more in the first or 8 meV in the second, and that gain is counted. One that runs out of steps may have up to 50 meV left. The size correction (after Kumagai and Oba) uses a static permittivity of 10.4 to 10.8 by axis. Of two sites it is on the one that is lowest at a charge of −1, by 0.06 eV in PBEsol. Its other charges were started only there, and on another site its levels may differ.", "VASP then ran DD-RSH-CAM on three of the defect's structures and on the perfect cell, with the atoms held. Those are the states that were stable in r²SCAN or might become so, and the hybrid hasn't tested any other charge. The valence-band top is the perfect cell's highest level, moved by r²SCAN's step from its k-point to the true top, and the gap of 2.2 eV is DD-RSH-CAM's by our DFT code. DD-RSH-CAM's share of exact exchange falls from 100% at short range to 11% at long range, which is the inverse of the crystal's electronic permittivity, and is half way between at 0.4 Å.", "As the Fermi level rises through the gap, the defect's charge goes from +1 to 0, then −1. (+1/0) lies 0.32 eV above the valence-band top and 1.88 eV below the conduction-band bottom. (0/−1) lies 0.85 eV above the valence-band top and 1.34 eV below the conduction-band bottom.", "Counting from the valence-band top, the study from r²SCAN's energies, in HSE06's gap of 2.1 eV, has (+1/0) at 0.31 eV; (0/−1) at 0.79 eV. That puts (+1/0) 1.83 eV and (0/−1) 1.35 eV below HSE06's conduction-band bottom.", "At a charge of −1, it has 2 P at 2.32 Å and 2 Cd at 2.54 to 2.58 Å, where P had 2 P at 2.17 to 2.22 Å and 2 Cd at 2.55 to 2.60 Å. At a charge of 0, with one unpaired electron and 41% of the atoms' spin on one Ge, it has 2 P at 2.32 Å and 2 Cd at 2.65 Å, where P had 2 P at 2.17 to 2.22 Å and 2 Cd at 2.55 to 2.60 Å. At a charge of +1, it has 2 P at 2.29 to 2.32 Å and 1 Cd at 2.67 Å, where P had 2 P at 2.17 to 2.22 Å and 2 Cd at 2.55 to 2.60 Å (of which 1 Cd is now 2.81 Å away)."]}, "run_times": {"this_property": ["Our DFT code, r²SCAN DFPT permittivity and Born charges with their ground state (24 atoms, 32 k-points, further k-points of its own for the field's response): 54 s on 16 vCPUs (AMD EPYC).", "Our DFT code, RPA@r²SCAN dielectric matrix at one q-point with its ground state (24 atoms, 2 k-points, 2,340 empty bands, 100 eV screening cutoff): 1.9 min on 16 vCPUs (AMD EPYC).", "Our DFT code, DD-RSH-CAM single point (24 atoms, 18 k-points): 2.4 min on 16 vCPUs (AMD EPYC).", "Our DFT code, DD-RSH-CAM's screened stand-in single point with band energies (24 atoms, 18 k-points, bands at 4 k-points): 4.2 min on 16 vCPUs (AMD EPYC).", "Our DFT code, r²SCAN single point (24 atoms, 18 k-points): 18 s on 4 vCPUs (AMD EPYC).", "Our DFT code, HSE06 single point with band energies (24 atoms, 18 k-points, bands at 4 k-points): 2.9 min on 16 vCPUs (AMD EPYC).", "Our DFT code, r²SCAN single point with band energies (24 atoms, 36 k-points, bands at 4 k-points): 22 s on 4 vCPUs (AMD EPYC).", "Our DFT code, r²SCAN DFPT Γ-point phonons, permittivity and Born charges with their ground state (24 atoms, 32 k-points, further k-points of its own for the field's response): 2.2 min on 16 vCPUs (AMD EPYC).", "pydefect, finite-size charge corrections, 9 runs: 2 to 3 s each on 4 vCPUs (AMD EPYC), summing to 24 s.", "Its runs, timed or not, include those on the perfect crystal, and the semilocal search for the defect's structures."]}}